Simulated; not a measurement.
{"material": "amorphous SiO₂/largely crystalline HfO₂ with an oxide layer of 75% Sc and 25% V", "family": "dipole layers between amorphous silica and largely crystalline hafnia", "design": {"dopant": "V", "codopant": "Sc", "share": 75}, "added_cations_1e14_per_cm2": {"Sc": 5.44, "V": 1.81}, "method": "Learned potentials made this structure. NEP89 quenched the two films, and PET-MAD relaxed them, and then, with every mass set to 25 u, melted the middle of the stack at 5000 K, held it at 3200 K for 4.5 ps, cooled it to 1400 K in 9 ps and then to 100 K, and relaxed it. r²SCAN at 500 eV (PAW, Γ point, dipole correction) then relaxed it for up to 12 steps, towards 0.12 eV/Å. Atoms tagged 0 stayed where the potentials put them, and those tagged 2 moved as one body. The undoped stacks' and crystalline oxides' values were calculated beforehand in the DFT code, with the same PAW files. A threshold shift is the vacuum step of a blank, which is the same stack with a layer of HfO₂, less this stack's.", "check_against_measurements": "This method missed its check: for six elements, differences between mean shifts were 0.32 V off, where 0.25 was allowed and predicting no change gives 0.44. That supports a large change's direction, and not its size. The other quantities are unchecked. Measured with Sc alone, in other stacks: −0.05 V for a whole film of its oxide, with fixed charge taken out (Adachi et al., ECS Transactions 11(4), 157, 2007). No measured shift was compared for V.", "limits": "There is no silicon channel, gate metal or fixed charge, and the layer was put at the interface by hand. The potentials have no explicit long-range electrostatics. PET-MAD's energies favour large dipoles more than r²SCAN's do, so it probably exaggerates differences between layers. The slab's free faces can set its gap. The melt's height is fixed by an assumed volume for each oxide, which the added thickness mostly repeats.", "note": "This is one small glass. Its step scatters from glass to glass by 0.6 to 1.2 V, depending on the layer, so only the mean of many is a prediction. A state's shares are as the DFT code divides it among the atoms, and another division would give other shares.", "zero_of_the_shifts": "The blank only adds HfO₂ to HfO₂, which should shift nothing, yet its vacuum step lies 0.26 ± 0.05 V from that of the stack with no layer, for an unknown cause. So the zero of these shifts is unsure by about that much, and those from the blank were mostly more negative than the measured ones. This layer's mean shift is negative from the blank and positive from the stack with no layer, so the calculation doesn't show which way it moves a threshold.", "threshold_shift_of_all_cells_V": {"mean": -0.195, "standard_error": 0.083, "cells": 126, "mean_from_the_stack_with_no_layer": 0.074}, "r2SCAN": {"vacuum_step_hafnia_less_silica_eV": -1.547, "slab_gap_eV": 2.435, "highest_filled_state_shares": {"Si": 0.0, "O": 0.93, "Hf": 0.04, "Sc": 0.02, "V": 0.0}, "lowest_empty_state_shares": {"Si": 0.0, "O": 0.27, "Hf": 0.02, "Sc": 0.02, "V": 0.69}, "threshold_shift_V": -0.365, "largest_force_left_eV_per_angstrom": 0.248, "dopants": {"Sc": {"effective_coordination_number": 5.15, "oxygen_bond_angstrom": 2.095, "share_of_its_oxygens_on_Si": 0.26, "share_of_its_oxygens_on_Hf": 0.63}, "V": {"effective_coordination_number": 3.87, "oxygen_bond_angstrom": 1.704, "share_of_its_oxygens_on_Si": 0.25, "share_of_its_oxygens_on_Hf": 0.38}}, "Si_O_Si_bridges": 44, "oxygens_on_one_Si": 8, "O_O_bonds": 0}, "structure_from_the_learned_potentials": {"cell_angstrom": [10.5, 10.5, 29.0], "elements": "Si Si O O O O Si Si O Si Si Si O O Si O O O O O Si Si Si O Si Si O O Si Si O Si O O O O O Si Si O O O O O O O O O O O Si O Si O O O Si O O O Si O O O O O O O O Si Si O O O O O O O O Hf Hf O Hf Hf O O Hf O O Hf Hf O O O Hf O O O O O O O Hf O O Hf Hf Hf Hf O O Hf Hf O O O Hf Hf O O O O O O Hf O O Hf Hf O O O O Hf O O Hf O O O Hf O Hf O Sc O O O Sc O O V V O O O O O Sc Sc O Sc Sc O O O", "tags": "0101000101110111110101010110000011101111000110111011010110100001100110101222221122222221122112121212111111122221122122211121221212122111112211111111111111111111111111", "positions_angstrom": [[0.085, 1.847, 6.261], [1.02, 8.066, 9.224], [5.733, 1.923, 8.923], [1.404, 2.883, 11.546], [9.48, 2.924, 5.63], [9.494, 8.159, 6.201], [8.336, 3.964, 6.256], [5.21, 9.606, 14.764], [6.788, 7.422, 5.971], [3.037, 2.887, 11.428], [6.894, 1.099, 9.68], [3.796, 10.483, 12.428], [6.843, 3.628, 5.682], [1.676, 5.343, 14.095], [5.581, 8.988, 10.521], [3.62, 3.798, 12.621], [3.794, 9.437, 15.619], [10.456, 0.72, 10.784], [8.656, 5.58, 6.152], [6.856, 6.211, 12.876], [0.212, 9.227, 6.552], [10.443, 2.273, 11.26], [4.4, 2.756, 8.528], [9.344, 2.398, 12.47], [8.275, 7.118, 6.633], [8.911, 7.323, 9.666], [1.152, 8.865, 10.624], [4.267, 8.167, 5.189], [3.259, 9.254, 5.94], [3.869, 7.798, 8.308], [1.657, 8.867, 5.828], [5.261, 3.991, 5.943], [7.042, 1.445, 11.254], [8.255, 6.247, 10.668], [0.164, 1.998, 17.071], [4.216, 2.88, 5.318], [4.244, 9.544, 11.229], [6.773, 7.775, 13.18], [8.013, 5.423, 12.046], [3.604, 3.202, 9.909], [1.594, 2.156, 5.712], [10.28, 0.24, 6.065], [2.362, 7.375, 8.736], [4.947, 7.879, 9.528], [2.589, 9.769, 13.271], [8.092, 7.309, 8.253], [6.42, 10.043, 9.633], [3.423, 1.361, 11.77], [8.322, 1.434, 9.019], [3.715, 9.208, 7.51], [7.677, 2.476, 12.32], [9.074, 8.817, 10.357], [5.203, 6.975, 5.868], [7.385, 3.964, 11.741], [8.313, 3.641, 7.837], [8.015, 8.23, 14.134], [10.296, 9.627, 11.142], [0.012, 2.103, 7.862], [10.436, 6.866, 9.325], [4.516, 6.73, 7.308], [3.172, 1.799, 5.989], [5.078, 5.465, 5.243], [3.427, 1.845, 7.6], [9.319, 5.32, 12.982], [9.871, 3.296, 10.11], [3.462, 0.288, 5.432], [4.916, 3.97, 7.555], [4.968, 0.131, 13.548], [6.534, 8.5, 11.751], [9.313, 2.744, 8.73], [2.364, 9.45, 14.827], [0.502, 9.185, 8.17], [1.391, 0.047, 15.492], [4.274, 4.312, 21.998], [1.798, 2.557, 23.756], [4.606, 6.062, 23.809], [9.856, 2.555, 23.81], [1.798, 6.059, 23.756], [5.56, 0.625, 17.988], [9.157, 6.05, 18.163], [3.164, 9.559, 22.282], [7.046, 9.56, 23.754], [5.752, 7.808, 23.384], [0.5, 4.304, 23.385], [4.274, 0.81, 21.999], [1.746, 7.81, 21.797], [0.499, 7.806, 23.384], [2.968, 9.585, 20.153], [5.658, 2.626, 19.509], [0.502, 0.805, 23.385], [8.414, 9.558, 22.282], [8.426, 0.866, 18.199], [2.558, 6.069, 20.024], [9.526, 0.806, 21.998], [3.669, 4.275, 14.565], [6.997, 7.805, 21.797], [3.084, 0.922, 18.053], [1.798, 9.557, 23.756], [9.12, 9.065, 16.483], [7.048, 6.061, 23.757], [8.042, 4.197, 18.127], [0.821, 2.764, 14.551], [6.617, 4.387, 19.655], [8.571, 3.481, 15.507], [3.136, 4.138, 18.244], [1.711, 7.975, 19.622], [1.783, 4.135, 19.664], [3.163, 6.061, 22.283], [5.749, 0.808, 23.385], [4.606, 9.558, 23.809], [7.044, 2.557, 23.754], [6.859, 4.463, 16.175], [9.341, 9.456, 18.458], [9.857, 6.056, 23.807], [1.746, 4.308, 21.799], [6.471, 10.04, 15.645], [8.413, 2.555, 22.284], [8.414, 6.056, 22.282], [4.604, 2.562, 23.811], [9.398, 0.754, 14.94], [0.511, 2.341, 19.721], [8.188, 9.592, 20.14], [9.524, 4.304, 21.999], [8.144, 2.58, 20.173], [3.164, 2.56, 22.282], [6.996, 0.808, 21.798], [0.626, 9.887, 19.176], [5.749, 4.31, 23.386], [9.417, 2.714, 18.602], [6.994, 4.31, 21.8], [5.63, 9.54, 19.906], [1.746, 0.81, 21.798], [9.525, 7.807, 21.995], [6.764, 0.819, 19.593], [8.124, 6.005, 20.017], [0.018, 4.601, 18.71], [4.479, 2.468, 17.656], [2.978, 2.553, 20.251], [4.275, 7.81, 21.996], [9.856, 9.556, 23.809], [1.944, 0.872, 19.673], [3.064, 5.884, 16.134], [6.577, 7.794, 19.712], [2.946, 7.885, 18.125], [9.722, 9.176, 14.546], [5.441, 6.102, 19.885], [1.416, 8.112, 14.979], [10.162, 9.484, 12.721], [10.01, 4.38, 14.504], [8.004, 7.871, 18.289], [5.572, 4.705, 17.77], [1.598, 6.34, 15.434], [0.36, 1.475, 15.503], [6.228, 2.554, 16.504], [0.162, 5.786, 16.152], [5.46, 4.912, 14.867], [10.478, 7.488, 18.728], [7.023, 2.118, 13.722], [4.067, 6.077, 18.252], [4.312, 9.563, 18.301], [5.554, 7.882, 17.761], [7.26, 8.102, 16.366], [7.455, 1.457, 15.454], [3.641, 2.816, 15.795], [5.511, 8.088, 14.211], [7.963, 6.194, 16.416]]}, "structure_after_r2SCAN": {"cell_angstrom": [10.5, 10.5, 29.0], "elements": "Si Si O O O O Si Si O Si Si Si O O Si O O O O O Si Si Si O Si Si O O Si Si O Si O O O O O Si Si O O O O O O O O O O O Si O Si O O O Si O O O Si O O O O O O O O Si Si O O O O O O O O Hf Hf O Hf Hf O O Hf O O Hf Hf O O O Hf O O O O O O O Hf O O Hf Hf Hf Hf O O Hf Hf O O O Hf Hf O O O O O O Hf O O Hf Hf O O O O Hf O O Hf O O O Hf O Hf O Sc O O O Sc O O V V O O O O O Sc Sc O Sc Sc O O O", "tags": "0101000101110111110101010110000011101111000110111011010110100001100110101222221122222221122112121212111111122221122122211121221212122111112211111111111111111111111111", "positions_angstrom": [[0.085, 1.847, 6.261], [1.017, 8.06, 9.218], [5.733, 1.923, 8.923], [1.403, 2.813, 11.54], [9.48, 2.924, 5.63], [9.494, 8.159, 6.201], [8.336, 3.964, 6.256], [5.053, 9.694, 14.677], [6.788, 7.422, 5.971], [2.998, 3.11, 11.379], [6.889, 1.122, 9.703], [3.848, 10.761, 12.279], [6.843, 3.628, 5.682], [1.388, 5.683, 13.992], [5.504, 9.14, 10.428], [3.374, 4.266, 12.424], [3.576, 9.673, 15.409], [10.496, 0.743, 10.642], [8.656, 5.58, 6.152], [6.635, 6.295, 12.716], [0.212, 9.227, 6.552], [10.43, 2.272, 11.196], [4.4, 2.756, 8.528], [9.289, 2.312, 12.352], [8.275, 7.118, 6.633], [8.909, 7.332, 9.667], [1.133, 8.859, 10.62], [4.267, 8.167, 5.189], [3.259, 9.254, 5.94], [3.869, 7.798, 8.308], [1.657, 8.867, 5.828], [5.261, 3.991, 5.943], [6.942, 1.451, 11.294], [8.292, 6.295, 10.734], [-0.082, 1.87, 17.105], [4.216, 2.88, 5.318], [4.211, 9.96, 10.951], [6.595, 7.841, 13.087], [7.866, 5.456, 12.057], [3.566, 3.279, 9.847], [1.594, 2.156, 5.712], [10.28, 0.24, 6.065], [2.362, 7.375, 8.736], [4.886, 7.931, 9.562], [2.553, 10.073, 13.006], [8.092, 7.309, 8.253], [6.49, 10.054, 9.55], [3.686, 1.779, 11.958], [8.328, 1.47, 9.089], [3.715, 9.208, 7.51], [7.647, 2.509, 12.313], [9.056, 8.845, 10.308], [5.203, 6.975, 5.868], [7.342, 3.982, 11.674], [8.313, 3.641, 7.837], [7.868, 8.312, 13.982], [10.283, 9.679, 11.054], [0.012, 2.103, 7.862], [10.429, 6.865, 9.325], [4.516, 6.73, 7.308], [3.172, 1.799, 5.989], [5.078, 5.465, 5.243], [3.427, 1.845, 7.6], [8.984, 5.321, 13.215], [9.908, 3.348, 10.073], [3.462, 0.288, 5.432], [4.916, 3.97, 7.555], [5.019, 0.138, 13.395], [6.314, 8.65, 11.739], [9.313, 2.744, 8.73], [2.187, 9.785, 14.539], [0.502, 9.185, 8.17], [1.253, 0.439, 15.143], [3.763, 4.564, 21.775], [1.287, 2.809, 23.533], [4.096, 6.314, 23.587], [9.345, 2.807, 23.587], [1.287, 6.312, 23.533], [5.072, 0.834, 17.768], [8.702, 6.278, 18.101], [2.653, 9.811, 22.06], [6.536, 9.813, 23.531], [5.241, 8.06, 23.161], [-0.011, 4.556, 23.162], [3.763, 1.062, 21.776], [1.235, 8.062, 21.574], [-0.012, 8.058, 23.161], [2.479, 9.855, 19.918], [5.15, 2.848, 19.298], [-0.009, 1.057, 23.162], [7.904, 9.81, 22.06], [7.918, 1.058, 17.861], [2.081, 6.326, 19.805], [9.015, 1.059, 21.775], [3.417, 4.613, 14.389], [6.486, 8.058, 21.574], [2.608, 1.173, 17.836], [1.287, 9.809, 23.533], [8.883, 9.122, 16.318], [6.537, 6.313, 23.534], [7.521, 4.495, 18.092], [0.407, 3.177, 14.706], [6.07, 4.611, 19.506], [8.435, 3.456, 16.007], [2.656, 4.38, 18.007], [1.234, 8.238, 19.421], [1.306, 4.388, 19.426], [2.652, 6.314, 22.06], [5.238, 1.06, 23.162], [4.095, 9.81, 23.586], [6.533, 2.809, 23.532], [6.481, 4.573, 16.132], [8.879, 9.663, 18.256], [9.346, 6.308, 23.584], [1.236, 4.561, 21.577], [6.27, 10.121, 15.622], [7.902, 2.807, 22.061], [7.903, 6.308, 22.059], [4.093, 2.814, 23.588], [9.166, 0.876, 14.886], [-0.01, 2.637, 19.51], [7.689, 9.84, 19.9], [9.013, 4.556, 21.776], [7.678, 2.739, 19.908], [2.653, 2.813, 22.06], [6.485, 1.06, 21.575], [0.129, 10.113, 19.009], [5.238, 4.562, 23.163], [8.93, 2.948, 18.269], [6.483, 4.562, 21.577], [5.14, 9.774, 19.699], [1.236, 1.063, 21.575], [9.014, 8.059, 21.772], [6.286, 1.044, 19.362], [7.615, 6.3, 19.875], [-0.437, 4.816, 18.391], [3.995, 2.686, 17.437], [2.473, 2.803, 20.024], [3.764, 8.062, 21.773], [9.345, 9.808, 23.586], [1.403, 1.152, 19.419], [2.947, 6.221, 15.884], [6.074, 8.02, 19.482], [2.388, 8.135, 17.855], [9.547, 9.359, 14.417], [4.933, 6.323, 19.707], [1.238, 8.455, 14.718], [10.085, 9.628, 12.63], [9.642, 4.749, 14.917], [7.502, 8.082, 18.036], [5.115, 4.935, 17.555], [1.433, 6.717, 15.279], [0.069, 1.709, 15.446], [5.842, 2.701, 16.351], [0.047, 6.257, 16.133], [5.252, 5.098, 14.707], [9.938, 7.732, 18.723], [7.065, 2.329, 13.786], [3.614, 6.368, 18.032], [3.819, 9.79, 18.109], [5.017, 8.033, 17.634], [7.048, 8.17, 16.062], [7.236, 1.547, 15.572], [3.297, 3.113, 15.56], [5.399, 8.136, 14.235], [7.807, 6.24, 16.176]]}, "run_times": ["melt and quench of 2 cells with the learned potential PET-MAD, 64 runs (166 atoms): 2,687 to 6,491 s each on 4 vCPUs (AMD EPYC, Intel Xeon).", "r²SCAN relaxation, 128 runs (166 atoms): 112 to 1,077 s each on 16 vCPUs (AMD EPYC, Intel Xeon).", "HSE06 single point, 4 runs (166 atoms): 555 to 1,062 s each on 16 vCPUs (AMD EPYC, Intel Xeon)."]}